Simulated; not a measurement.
{"formula": "Sr6Fe5O15", "space_group": "P1", "property": "surface energy and band edges", "of": {"face": "(0 1 0)", "terminations": ["O, with O at 0.25 Å, Fe at 0.56 Å, Sr at 0.74 Å and O at 0.90 Å beneath it as cut", "O, with Sr at 0.12 Å and Fe at 0.45 Å beneath it as cut"]}, "method": {"name": "r²SCAN+U (U = 2.5 eV on Fe) on a slab", "program": "dft"}, "notes": ["The slab's two sides differ, so its energy and stress are their means, and any pair of numbers is in the order of the terminations.", "With a U, the d or f electrons at a face may have several states, and no other was sought.", "The slab is bare and stoichiometric. A learned potential (PET-OMat) chose its cut.", "The remaining notes are on the crystal's structure and ground state.", "In our tests on oxides, the gap in r²SCAN with a U missed measured ones by 0.5 eV on average, and was about as often too wide as too narrow.", "r²SCAN+U can choose the wrong magnetic order, or give one to a crystal that really has none.", "With a U, an order of the d orbitals can distort a crystal far more than it really does."], "caution": "Some of these results are doubtful; see the notes after them.", "structure": {"cell": {"a": 7.008, "b": 7.026, "c": 7.058, "alpha": 87.22, "beta": 86.62, "gamma": 87.08}, "sites": [["Sr", "1a", 0, 0, 0], ["Sr", "1a", 0.1242, 0.5338, 0.8096], ["Sr", "1a", 0.2847, 0.3547, 0.3556], ["Sr", "1a", 0.4597, 0.8497, 0.1742], ["Sr", "1a", 0.6401, 0.7094, 0.6351], ["Sr", "1a", 0.8247, 0.1796, 0.4984], ["Fe", "1a", 0.0437, 0.7521, 0.4067], ["Fe", "1a", 0.2386, 0.9519, 0.5923], ["Fe", "1a", 0.4385, 0.1537, 0.7956], ["Fe", "1a", 0.6428, 0.361, 0.9936], ["Fe", "1a", 0.8445, 0.5603, 0.1982], ["O", "1a", 0.1006, 0.6398, 0.1453], ["O", "1a", 0.1438, 0.0167, 0.3359], ["O", "1a", 0.183, 0.203, 0.7189], ["O", "1a", 0.3071, 0.6959, 0.4956], ["O", "1a", 0.3599, 0.8974, 0.8477], ["O", "1a", 0.3915, 0.2174, 0.0446], ["O", "1a", 0.4941, 0.0746, 0.5397], ["O", "1a", 0.4961, 0.4011, 0.7439], ["O", "1a", 0.5924, 0.4904, 0.2489], ["O", "1a", 0.6911, 0.1109, 0.8583], ["O", "1a", 0.7659, 0.6006, 0.9295], ["O", "1a", 0.789, 0.8125, 0.2848], ["O", "1a", 0.8932, 0.3068, 0.1333], ["O", "1a", 0.9439, 0.5016, 0.4873], ["O", "1a", 0.9796, 0.8632, 0.6603]], "relaxed_in": "r²SCAN+U (U = 2.5 eV on Fe)", "starting_structure": "a guess, made by putting other elements into another crystal's structure, and relaxing or resizing it with learned potentials", "slab": {"atoms": 78, "thickness_A": 21.0, "surface_cell": {"a": 7.01, "b": 7.06, "gamma": 93.4}}}, "values": {"mean_surface_energy_J_per_m2": null, "ionisation_energy_eV": null, "electron_affinity_eV": null}, "ground_state": {"method": "r²SCAN+U", "program": "dft", "energy_above_hull_meV_per_atom": 94, "magnetic_order": "ferrimagnetic", "kind_of_order_is_decided_in_this_method": false}, "notes_on_the_results": {"notes": ["Those differ slightly, which adds to the error of any difference between the runs, and can by itself fail a check.", "As cut, the slab has an electric field inside, from a polar cut or from charge that passes between its sides, and it wasn't relaxed. Another termination of this face needn't have one. Such a field tilts a slab's levels, and makes its energy depend on its thickness. So its figures are unreliable, and none is given as a value.", "The cut breaks 20.3 Sr–O (2.46 to 3.12 Å) and 6.1 Fe–O (1.92 to 2.03 Å) bonds per nm², besides 2.0 Sr–O (3.23 Å) contacts, for the two new faces together.", "The remaining notes are on the crystal's structure and ground state.", "The crystal's relaxation began in space group R32 with 26 atoms in the primitive cell, and didn't keep that symmetry.", "The magnetic order is undecided, since the states that were compared may fill their orbitals differently."], "on_the_method": {"known_error": "None applies, since it gives no value."}}, "run_times": {"this_property": ["The learned potential PET-OMat, first guess at the structure, which DFT may not use (26 atoms): 11 s on 4 vCPUs (Intel Xeon).", "The learned potential PET-OMat, screening and relaxations of candidate slabs, 6 runs: from 85 s (at most 96 atoms, 1 face) to 6.7 min (at most 96 atoms, 12 faces) on 16 vCPUs (AMD EPYC), summing to 17 min.", "r²SCAN+U single point, 22 runs (spin-polarised): from 32 s (26 atoms, 80 k-points) to 37 min (104 atoms, 48 k-points, cell with vacuum) on 16 vCPUs, summing to 2.6 h.", "r²SCAN+U single point, with its SCF unconverged, 3 runs (78 atoms, 64 k-points, spin-polarised, cell with vacuum): 71 min to 2.1 h each on 32 vCPUs, summing to 5.0 h.", "r²SCAN+U single point, with its SCF unconverged, 4 runs (78 atoms, 16 k-points, spin-polarised, cell with vacuum): 65 to 92 min each on 16 vCPUs, summing to 4.9 h.", "r²SCAN+U single point, out of memory, 5 runs (78 atoms, spin-polarised, cell with vacuum): from 3 s (16 k-points) to 31 s (64 k-points) on 32 vCPUs, summing to 79 s.", "r²SCAN+U single point, 4 runs (78 atoms, spin-polarised, cell with vacuum): from 66 min (64 k-points) to 4.1 h (16 k-points) on 32 vCPUs (Intel Xeon), summing to 9.5 h.", "r²SCAN+U single point (78 atoms, 16 k-points, spin-polarised, cell with vacuum): 47 min on 16 vCPUs (AMD EPYC).", "r²SCAN+U relaxation in a fixed cell, 5 runs (spin-polarised): from 77 s (26 atoms, 80 k-points, 7 steps) to 23 min (78 atoms, 36 k-points, cell with vacuum, 14 steps) on 16 vCPUs, summing to 47 min.", "r²SCAN+U single point with band energies, 3 runs (spin-polarised): from 18 s (26 atoms, 3×3×3 k-mesh, bands at 1 k-point) to 13 min (78 atoms, 64 k-points, bands at 20 k-points, cell with vacuum) on 16 vCPUs (AMD EPYC), summing to 14 min.", "HSE06 single point with band energies (26 atoms, 3×3×3 k-mesh, bands at 4 k-points, spin-polarised): 2.1 min on 16 vCPUs (AMD EPYC).", "HSE06 single point, with its SCF unconverged (52 atoms, 9 k-points, spin-polarised, cell with vacuum): 6.1 min on 16 vCPUs (AMD EPYC).", "HSE06 single point (52 atoms, 9 k-points, spin-polarised, cell with vacuum): 5.1 h on 16 vCPUs (Intel Xeon).", "Together these used 699 vCPU-hours.", "These runs were for 9 cuts of its faces together."]}}